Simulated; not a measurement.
{"formula": "MoGa2", "space_group": "Cmcm", "property": "electric field gradients and quadrupole couplings", "method": {"name": "r²SCAN", "program": "dft", "known_error": "In our tests on 74 crystals, 83 quadrupole couplings of various elements lay typically 10% from the measured ones, and within 25% four times in five, though small ones can be far off."}, "notes": ["The gradients are for atoms at rest. Vzz is the tensor's principal value of largest size. A coupling is the size of eQVzz/h, for the isotope's tabulated quadrupole moment Q (Stone, IAEA, INDC(NDS)-0833, 2021). A site's number counts its element's sites in the structure's order."], "caution": "Some of these results are doubtful; see the notes after them.", "values": {"sites": {"Mo": {"Vzz_1e21_V_per_m2": 5.75, "asymmetry": 0.81, "isotope": "95Mo", "quadrupole_coupling_size_MHz": 3.06, "highest_NQR_line_MHz": 0.835}, "Ga1": {"Vzz_1e21_V_per_m2": 8.1, "asymmetry": 0.12, "Vzz_axis": "along b", "isotope": "69Ga", "quadrupole_coupling_size_MHz": 33.5, "highest_NQR_line_MHz": 16.8}, "Ga2": {"Vzz_1e21_V_per_m2": -4.1, "asymmetry": 0.74, "Vzz_axis": "along b", "isotope": "69Ga", "quadrupole_coupling_size_MHz": 17.0, "highest_NQR_line_MHz": 9.21}}}, "structure": {"cell": {"a": 3.623, "b": 13.702, "c": 3.647}, "sites": [["Mo", "4c", 0, 0.0998, 0.25], ["Ga", "4c", 0, 0.4345, 0.25], ["Ga", "4c", 0, 0.7481, 0.25]], "relaxed_in": "r²SCAN", "starting_structure": "a calculated one from the Alexandria database"}, "ground_state": {"method": "r²SCAN", "program": "dft", "energy_above_hull_meV_per_atom": 0, "magnetic_order": "none"}, "notes_on_the_results": {"notes": ["By Löwdin's projections, Ga1's p orbital along the axis of Vzz holds 0.62 electrons, and the two across it 0.76 each on average; Ga2's p orbital along the axis of Vzz holds 0.79 electrons, and the two across it 0.67 each on average. These counts move charge from anions to cations, so they compare only between sites with like neighbours, and to about 0.03 electron. In our tests an imbalance of under 0.2 electron followed the gradient poorly.", "At Mo, a coarser mesh of k-points may change the gradient by up to a quarter, or by 0.04 × 10²¹ V/m² where it is small.", "Where the asymmetry is near 1, Vzz's sign and axis say little."]}, "run_times": {"this_property": ["r²SCAN single point with electric field gradients, 2 runs (6 atoms): 11 s (2,240 k-points) and 16 s (4,224 k-points) on 16 vCPUs (AMD EPYC).", "r²SCAN single point (6 atoms, 1,080 k-points): 24 s on 4 vCPUs (AMD EPYC).", "Together these used 8.8 vCPU-minutes."]}}